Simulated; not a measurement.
{"series": "Responses to fields and strains: Fluorite oxides with 2 Si on cation sites and 2 uncompensated anion vacancies, in a cell of 32 formula units, stress-free", "what_changes": "the host", "about": "These values are gathered from the members' own records, and the series may have further members that aren't given here. A pair of members is compared in the methods that have both. The methods disagree on it if two put it in opposite orders, each by more than any stated margin, and it's otherwise too close to tell if one is within that margin. Signs are counted likewise. A percentage is null where the mean size is within the margin. Agreement between methods doesn't show that they're right.", "quantities": [{"quantity": "the polar phase's mean static permittivity", "methods_and_checks": ["DFT, for one domain at 0 K, from structures that the learned potential PET-MAD proposed. Each functional has its own relaxations. Against measurements, the static permittivity of stress-free cells in r²SCAN+rVV10 had errors of −31 to +145% (8 values) in HfO2 and its alloys and −11 to +27% (6 values) in ZrO2 and its alloys."], "members": [{"member": "Hf0.5Zr0.5O2", "note": "In r²SCAN+rVV10, r²SCAN, PBEsol and HSE06 the polar cell lies 25 to 29% of the way from the pure phase to the tetragonal phase, so its piezoelectric constants can be far from an undistorted one's.", "r²SCAN+rVV10": 26.2, "r²SCAN": 27.2, "PBEsol": 27.9, "LDA": 26.5, "HSE06": 26.5}, {"member": "HfO2", "r²SCAN+rVV10": 21.9, "r²SCAN": 22.4, "PBEsol": 23.0, "LDA": 22.0, "HSE06": 21.6}, {"member": "ZrO2", "r²SCAN+rVV10": 25.4, "r²SCAN": 26.1, "PBEsol": 26.7, "LDA": 25.1, "HSE06": 25.1}], "agreement": {"margin": 0.3, "all methods": {"on_each_member's_sign": {"agree": 3, "disagree": 0}, "on_each_pair's_order": {"agree": 3, "disagree": 0}}, "r²SCAN against r²SCAN+rVV10": {"on_each_member's_sign": {"agree": 3, "disagree": 0}, "on_each_pair's_order": {"agree": 3, "disagree": 0}, "mean_difference": 0.733, "mean_absolute_difference_as_percent_of_the_mean_size": 3.0, "mean_absolute_difference_in_changes_between_members_as_percent_of_their_mean_size": 11.6}, "PBEsol against r²SCAN+rVV10": {"on_each_member's_sign": {"agree": 3, "disagree": 0}, "on_each_pair's_order": {"agree": 3, "disagree": 0}, "mean_difference": 1.37, "mean_absolute_difference_as_percent_of_the_mean_size": 5.6, "mean_absolute_difference_in_changes_between_members_as_percent_of_their_mean_size": 14.0}, "LDA against r²SCAN+rVV10": {"on_each_member's_sign": {"agree": 3, "disagree": 0}, "on_each_pair's_order": {"agree": 3, "disagree": 0}, "mean_difference": 0.0333, "mean_absolute_difference_as_percent_of_the_mean_size": 1.0, "mean_absolute_difference_in_changes_between_members_as_percent_of_their_mean_size": 14.0}, "HSE06 against r²SCAN+rVV10": {"on_each_member's_sign": {"agree": 3, "disagree": 0}, "on_each_pair's_order": {"agree": 3, "disagree": 0}, "mean_difference": -0.1, "mean_absolute_difference_as_percent_of_the_mean_size": 1.2, "mean_absolute_difference_in_changes_between_members_as_percent_of_their_mean_size": 14.0}}}, {"quantity": "the polar phase's e33, in C/m²", "methods_and_checks": ["DFT, for one domain at 0 K, from structures that the learned potential PET-MAD proposed. Each functional has its own relaxations. Signs are for an axis along the polarisation, as counted from the fluorite structure. This quantity wasn't checked against measurements in HfO2 or ZrO2."], "members": [{"member": "Hf0.5Zr0.5O2", "note": "In r²SCAN+rVV10, r²SCAN, PBEsol and HSE06 the polar cell lies 25 to 29% of the way from the pure phase to the tetragonal phase, so its piezoelectric constants can be far from an undistorted one's.", "r²SCAN+rVV10": -1.47, "r²SCAN": -1.7, "PBEsol": -1.39, "LDA": -1.25, "HSE06": -2.04}, {"member": "HfO2", "r²SCAN+rVV10": -1.61, "r²SCAN": -1.53, "PBEsol": -1.57, "LDA": -1.7, "HSE06": -1.57}, {"member": "ZrO2", "r²SCAN+rVV10": -1.32, "r²SCAN": -1.22, "PBEsol": -1.26, "LDA": -1.4, "HSE06": -1.21}], "agreement": {"margin": 0.015, "all methods": {"on_each_member's_sign": {"agree": 3, "disagree": 0}, "on_each_pair's_order": {"agree": 1, "disagree": 2}}, "r²SCAN against r²SCAN+rVV10": {"on_each_member's_sign": {"agree": 3, "disagree": 0}, "on_each_pair's_order": {"agree": 2, "disagree": 1}, "mean_difference": -0.0167, "mean_absolute_difference_as_percent_of_the_mean_size": 9.3, "mean_absolute_difference_in_changes_between_members_as_percent_of_their_mean_size": 113.8}, "PBEsol against r²SCAN+rVV10": {"on_each_member's_sign": {"agree": 3, "disagree": 0}, "on_each_pair's_order": {"agree": 3, "disagree": 0}, "mean_difference": 0.06, "mean_absolute_difference_as_percent_of_the_mean_size": 4.1, "mean_absolute_difference_in_changes_between_members_as_percent_of_their_mean_size": 13.8}, "LDA against r²SCAN+rVV10": {"on_each_member's_sign": {"agree": 3, "disagree": 0}, "on_each_pair's_order": {"agree": 2, "disagree": 1}, "mean_difference": 0.0167, "mean_absolute_difference_as_percent_of_the_mean_size": 8.9, "mean_absolute_difference_in_changes_between_members_as_percent_of_their_mean_size": 106.9}, "HSE06 against r²SCAN+rVV10": {"on_each_member's_sign": {"agree": 3, "disagree": 0}, "on_each_pair's_order": {"agree": 2, "disagree": 1}, "mean_difference": -0.14, "mean_absolute_difference_as_percent_of_the_mean_size": 16.4, "mean_absolute_difference_in_changes_between_members_as_percent_of_their_mean_size": 234.5}}}, {"quantity": "the polar phase's d33 with its plane clamped, in pm/V", "methods_and_checks": ["DFT, for one domain at 0 K, from structures that the learned potential PET-MAD proposed. Each functional has its own relaxations. Signs are for an axis along the polarisation, as counted from the fluorite structure. This quantity wasn't checked against measurements in HfO2 or ZrO2."], "members": [{"member": "Hf0.5Zr0.5O2", "note": "In r²SCAN+rVV10, r²SCAN, PBEsol and HSE06 the polar cell lies 25 to 29% of the way from the pure phase to the tetragonal phase, so its piezoelectric constants can be far from an undistorted one's. The polar phase's softest strain has a modulus of 37 GPa in r²SCAN+rVV10, 22 GPa in r²SCAN, 34 GPa in PBEsol, 46 GPa in LDA and 9 GPa in HSE06, so the constants d that involve it are uncertain.", "r²SCAN+rVV10": -4.92, "r²SCAN": -7.71, "PBEsol": -5.05, "LDA": -3.66, "HSE06": -17.94}, {"member": "HfO2", "r²SCAN+rVV10": -4.23, "r²SCAN": -4.02, "PBEsol": -4.33, "LDA": -4.53, "HSE06": -4.1}, {"member": "ZrO2", "r²SCAN+rVV10": -3.73, "r²SCAN": -3.51, "PBEsol": -3.72, "LDA": -3.94, "HSE06": -3.45}], "agreement": {"margin": 0.05, "all methods": {"on_each_member's_sign": {"agree": 3, "disagree": 0}, "on_each_pair's_order": {"agree": 1, "disagree": 2}}, "r²SCAN against r²SCAN+rVV10": {"on_each_member's_sign": {"agree": 3, "disagree": 0}, "on_each_pair's_order": {"agree": 3, "disagree": 0}, "mean_difference": -0.787, "mean_absolute_difference_as_percent_of_the_mean_size": 25.0, "mean_absolute_difference_in_changes_between_members_as_percent_of_their_mean_size": 252.9}, "PBEsol against r²SCAN+rVV10": {"on_each_member's_sign": {"agree": 3, "disagree": 0}, "on_each_pair's_order": {"agree": 3, "disagree": 0}, "mean_difference": -0.0733, "mean_absolute_difference_as_percent_of_the_mean_size": 1.9, "mean_absolute_difference_in_changes_between_members_as_percent_of_their_mean_size": 11.8}, "LDA against r²SCAN+rVV10": {"on_each_member's_sign": {"agree": 3, "disagree": 0}, "on_each_pair's_order": {"agree": 1, "disagree": 2}, "mean_difference": 0.25, "mean_absolute_difference_as_percent_of_the_mean_size": 13.7, "mean_absolute_difference_in_changes_between_members_as_percent_of_their_mean_size": 131.1}, "HSE06 against r²SCAN+rVV10": {"on_each_member's_sign": {"agree": 3, "disagree": 0}, "on_each_pair's_order": {"agree": 3, "disagree": 0}, "mean_difference": -4.2, "mean_absolute_difference_as_percent_of_the_mean_size": 104.3, "mean_absolute_difference_in_changes_between_members_as_percent_of_their_mean_size": 1117.6}}}, {"quantity": "the tetragonal phase's mean static permittivity", "methods_and_checks": ["DFT, for one domain at 0 K, from structures that the learned potential PET-MAD proposed. Each functional has its own relaxations. Against measurements, the static permittivity of stress-free cells in r²SCAN+rVV10 had errors of −31 to +145% (8 values) in HfO2 and its alloys and −11 to +27% (6 values) in ZrO2 and its alloys."], "members": [{"member": "Hf0.5Zr0.5O2", "note": "In r²SCAN+rVV10, r²SCAN, PBEsol and HSE06 the tetragonal cell has distorted with the cell's own period, and only 44 to 58% of the Hf and Zr that could have eight bonds keep them. That can halve its permittivity. The other methods are in a less distorted form.", "r²SCAN+rVV10": 33.5, "r²SCAN": 32.1, "PBEsol": 36.0, "LDA": 35.4, "HSE06": 30.2}, {"member": "HfO2", "note": "In every method the tetragonal cell has distorted with the cell's own period, and only 67 to 71% of the Hf and Zr that could have eight bonds keep them. That can halve its permittivity. In r²SCAN+rVV10 the tetragonal cell would deform if it were wholly free, so its permittivity is only that of a held cell. The other methods weren't tested for that.", "PBEsol": 105.8, "LDA": 41.9, "HSE06": 71.6}, {"member": "ZrO2", "r²SCAN+rVV10": 39.2, "r²SCAN": 45.4, "PBEsol": 41.4, "LDA": 34.4, "HSE06": 53.2}]}, {"quantity": "the monoclinic phase's mean static permittivity", "methods_and_checks": ["DFT, for one domain at 0 K, from structures that the learned potential PET-MAD proposed. Each functional has its own relaxations. Against measurements, the static permittivity of stress-free cells in r²SCAN+rVV10 had errors of −31 to +145% (8 values) in HfO2 and its alloys and −11 to +27% (6 values) in ZrO2 and its alloys."], "members": [{"member": "Hf0.5Zr0.5O2", "r²SCAN+rVV10": 19.1, "r²SCAN": 19.5, "PBEsol": 20.0, "LDA": 19.3, "HSE06": 19.0}, {"member": "HfO2", "r²SCAN+rVV10": 17.3, "r²SCAN": 17.4, "PBEsol": 18.0, "LDA": 17.2, "HSE06": 16.7}, {"member": "ZrO2", "r²SCAN+rVV10": 20.0, "r²SCAN": 20.5, "PBEsol": 20.9, "LDA": 19.8, "HSE06": 19.8}], "agreement": {"margin": 0.2, "all methods": {"on_each_member's_sign": {"agree": 3, "disagree": 0}, "on_each_pair's_order": {"agree": 3, "disagree": 0}}, "r²SCAN against r²SCAN+rVV10": {"on_each_member's_sign": {"agree": 3, "disagree": 0}, "on_each_pair's_order": {"agree": 3, "disagree": 0}, "mean_difference": 0.333, "mean_absolute_difference_as_percent_of_the_mean_size": 1.8, "mean_absolute_difference_in_changes_between_members_as_percent_of_their_mean_size": 14.8}, "PBEsol against r²SCAN+rVV10": {"on_each_member's_sign": {"agree": 3, "disagree": 0}, "on_each_pair's_order": {"agree": 3, "disagree": 0}, "mean_difference": 0.833, "mean_absolute_difference_as_percent_of_the_mean_size": 4.4, "mean_absolute_difference_in_changes_between_members_as_percent_of_their_mean_size": 7.4}, "LDA against r²SCAN+rVV10": {"on_each_member's_sign": {"agree": 3, "disagree": 0}, "on_each_pair's_order": {"agree": 3, "disagree": 0}, "mean_difference": -0.0333, "mean_absolute_difference_as_percent_of_the_mean_size": 0.9, "mean_absolute_difference_in_changes_between_members_as_percent_of_their_mean_size": 14.8}, "HSE06 against r²SCAN+rVV10": {"on_each_member's_sign": {"agree": 3, "disagree": 0}, "on_each_pair's_order": {"agree": 3, "disagree": 0}, "mean_difference": -0.3, "mean_absolute_difference_as_percent_of_the_mean_size": 1.6, "mean_absolute_difference_in_changes_between_members_as_percent_of_their_mean_size": 18.5}}}]}